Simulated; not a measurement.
{"formula": "KCrP2S7", "space_group": "C2", "property": "spontaneous polarisation and its reversal", "method": {"name": "r²SCAN, with a search for a non-polar structure from which the Berry phase could be followed, at 0 K", "program": "The DFT code, with our own scripts for that search", "known_error": "The error of these figures isn't known, since our tests against measurement counted no such run."}, "notes": ["Of five far references that were found, DFT was given only the two that a learned potential, PET-OMat, chose after relaxing each itself. No value here is the potential's.", "References were sought only in the cell of the crystal's magnetic order. An antipolar order that needs a larger cell wasn't tried, and could lie far lower, even below the crystal.", "The search can miss a real ferroelectric, as in our tests it did NaNO₂, which reverses by turning its groups.", "The remaining notes are on the crystal's structure and ground state.", "r²SCAN can choose the wrong magnetic order, or give one to a crystal that really has none."], "caution": "Some of these results are doubtful; see the notes after them.", "values": {"spontaneous_polarisation_μC_per_cm2": null, "switching_barrier_upper_bound_meV_per_atom": null, "polar_well_depth_upper_bound_meV_per_atom": null, "ideal_switching_field_upper_bound_MV_per_cm": null}, "structure": {"cell": {"a": 8.581, "b": 9.698, "c": 6.406, "beta": 97.12}, "sites": [["K", "2a", 0, 0, 0], ["Cr", "2b", 0, 0.3949, 0.5], ["P", "4c", 0.2028, 0.7406, 0.5777], ["S", "2b", 0, 0.8685, 0.5], ["S", "4c", 0.1476, 0.5666, 0.7236], ["S", "4c", 0.1629, 0.3664, 0.2215], ["S", "4c", 0.1794, 0.2249, 0.6754]], "relaxed_in": "r²SCAN", "starting_structure": "a measured one from the Crystallography Open Database"}, "ground_state": {"method": "r²SCAN", "program": "dft", "energy_above_hull_meV_per_atom": 0, "magnetic_order": "antiferromagnetic"}, "notes_on_the_results": {"notes": ["This run failed a check, so its figures are only in these notes, as calculated, and aren't given as values. The non-polar structure that was found is so distant that, without a firm path to it, it says little of the polar well.", "No polarisation or barrier is given. The reference is a non-polar structure halfway to the reversed crystal, but its moments aren't the crystal's. Each atom is taken straight to a nearby place of its kind in the reversed copy, so routes on which a group turns far, and most on which layers slide, aren't tried.", "Relaxed with its symmetry held, the reference has space group C222, and came out 426 meV per atom above the crystal.", "With its own axes and origin, it has a = 9.361 Å, b = 9.49 Å and c = 6.34 Å, with K at 2a (0, 0, 0), Cr at 2c (0.5, 0, 0.5), P at 4k (0.25, 0.25, 0.4211), S at 2d (0, 0, 0.5), S at 4k (0.25, 0.25, 0.7238) and S at 8l (0.148, 0.3896, 0.2419).", "Another reference, in space group C2/m, lies 606 meV per atom above the crystal. It gives no polarisation, since it came out with no gap, or one under 0.15 eV, which in a magnet may be a failing of the calculation.", "The reference lies so high that it says little of how firmly the crystal is polar, and no depth is given for the polar well.", "The search found only far references, which take a large shear, or a shift of over 1.2 Å for some atom or 0.56 Å as a root mean square. A real crystal may well not switch by so long a route.", "The remaining notes are on the crystal's structure and ground state.", "Without a U, the gap in r²SCAN of a compound with moments on an open d shell can be several times too narrow."]}, "run_times": {"this_property": ["The learned potential PET-OMat, screening of polarisation-switching paths (22 atoms, 5 paths): 27 s on 4 vCPUs (Intel Xeon).", "r²SCAN relaxation, 5 runs (22 atoms, spin-polarised): from 21 s (45 k-points, 5 steps) to 41 s (72 k-points, 2 steps) on 16 vCPUs, summing to 2.3 min.", "r²SCAN single point (22 atoms, 200 k-points, spin-polarised): 47 s on 16 vCPUs (AMD EPYC).", "r²SCAN single point with band energies, 3 runs (22 atoms, 72 k-points, spin-polarised): from 20 s (bands at 6 k-points) to 53 s (bands at 49 k-points) on 16 vCPUs (AMD EPYC), summing to 98 s.", "Together these used 78 vCPU-minutes."]}}